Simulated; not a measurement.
{"formula": "LaScZnGa", "space_group": "F-43m", "property": "relaxed structure and formation energy", "method": {"name": "r²SCAN", "program": "dft", "known_error": "On alloys and other crystals with few anions or none in our tests, it missed measured formation enthalpies by 0.05 eV per atom and volumes by 1.5% on average. Its competing phases and elements may have used any of our builds. Put on one zero, their energies agreed within 0.13 meV per atom in nine of ten, but about one magnetic run in fifty ended in another state."}, "notes": ["A learned potential took the relaxation's first steps, and DFT finished it. No distortion of lower symmetry was looked for, except any that an order of spins or orbitals brings, so the crystal may be unstable against one.", "The hull is built from a list of measured and predicted phases of these elements, in the same method. Most of those were relaxed by a learned potential and then loosely by DFT, which in a few left the potential's cell as it was.", "In our tests the cohesive energies of 22 transition metals missed by 0.4 eV per atom on average, and a compound carries its elements' errors in proportion.", "The states at the Fermi level are averaged over about 0.1 eV.", "Our list of phases has no other structure of this formula, so none was compared."], "values": {"formation_energy_eV_per_atom": -0.46, "energy_above_hull_meV_per_atom": 89, "cohesive_energy_eV_per_atom": 3.53, "band_gap_eV": 0.0, "states_at_fermi_level_per_eV_per_atom": 0.76, "unenhanced_sommerfeld_coefficient_mJ_per_K2_per_mol_of_atoms": 1.78, "density_g_per_cm3": 5.81, "volume_Å3_per_atom": 22.79, "magnetic_order": "none", "dimensions_of_bonding": 3, "is_polar": false, "nearest_neighbours_Å": {"La–Ga": 3.09, "La–Zn": 3.09, "Sc–Zn": 3.09}, "neighbours": {"La": "4 Zn at 3.09 Å, 4 Ga at 3.09 Å and 6 Sc at 3.57 Å", "Sc": "4 Zn at 3.09 Å, 4 Ga at 3.09 Å and 6 La at 3.57 Å", "Zn": "4 Sc at 3.09 Å and 4 La at 3.09 Å", "Ga": "4 La at 3.09 Å and 4 Sc at 3.09 Å"}, "shortest_distances_of_other_pairs_Å": {"Zn–Ga": 3.57}, "lowest_mixture_of_other_formulas": [{"formula": "LaGa", "space_group": "Cmcm", "share_of_atoms": 0.5, "formation_energy_eV_per_atom": -0.69, "structure_is_from": "the Materials Project"}, {"formula": "ScZn", "space_group": "Pm-3m", "share_of_atoms": 0.5, "formation_energy_eV_per_atom": -0.407, "structure_is_from": "the Materials Project"}], "energy_above_that_mixture_meV_per_atom": 89}, "structure": {"cell": {"a": 7.145}, "sites": [["La", "4a", 0, 0, 0], ["Sc", "4b", 0.5, 0.5, 0.5], ["Zn", "4c", 0.25, 0.25, 0.25], ["Ga", "4d", 0.75, 0.75, 0.75]], "relaxed_in": "r²SCAN", "before_relaxation": {"source": "a calculated one from the Alexandria database", "space_group": "F-43m", "cell": {"a": 7.169}, "sites": [["La", "4a", 0, 0, 0], ["Sc", "4b", 0.5, 0.5, 0.5], ["Zn", "4c", 0.25, 0.25, 0.25], ["Ga", "4d", 0.75, 0.75, 0.75]]}}, "notes_on_the_results": {"notes": ["The formation energy is relative to double hcp La, hcp Sc (ferromagnetic in r²SCAN, unlike the real metal; the moments lower that metal by about 40 meV per Sc atom), hcp Zn and α-Ga.", "No lower state came from starting with parallel or opposed spins."]}, "run_times": {"relaxation_and_ground_state": ["The learned potential PET-MAD, first guess at the structure, which DFT may not use (4 atoms): 12 s on 4 vCPUs (AMD EPYC).", "r²SCAN single point, 9 runs: from 5 s (4 atoms, 432 k-points, light settings) to 22 s (8 atoms, 216 k-points, spin-polarised, light settings) on 4 vCPUs (AMD EPYC), summing to 84 s.", "r²SCAN relaxation, 2 runs (4 atoms, 4 steps): 8 s (432 k-points) and 17 s (13×13×13 k-mesh) on 4 vCPUs (AMD EPYC).", "r²SCAN single point with band energies (4 atoms, 8×8×8 k-mesh, bands at 96 k-points): 12 s on 4 vCPUs (AMD EPYC).", "Together these used 8.9 vCPU-minutes."]}}